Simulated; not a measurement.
{"formula": "RhPd6Ag", "space_group": "C2/m", "property": "relaxed structure and formation energy", "method": {"name": "r²SCAN", "program": "dft", "known_error": "On alloys and other crystals with few anions or none in our tests, it missed measured formation enthalpies by 0.05 eV per atom and volumes by 1.5% on average. Its competing phases and elements may have used any of our builds. Put on one zero, their energies agreed within 0.13 meV per atom in nine of ten, but about one magnetic run in fifty ended in another state."}, "notes": ["A learned potential took the relaxation's first steps, and DFT finished it. No distortion of lower symmetry was looked for, except any that an order of spins or orbitals brings, so the crystal may be unstable against one.", "The hull is built from a list of measured and predicted phases of these elements, in the same method. Most of those were relaxed by a learned potential and then loosely by DFT, which in a few left the potential's cell as it was.", "In our tests the cohesive energies of 22 transition metals missed by 0.4 eV per atom on average, and a compound carries its elements' errors in proportion.", "The states at the Fermi level are averaged over about 0.1 eV.", "A label such as Pd1 counts that element's sites, in the structure's order.", "The formation energy is relative to fcc Rh, fcc Pd (ferromagnetic in r²SCAN, unlike the real metal; the moments lower that metal by about 10 meV per Pd atom) and fcc Ag.", "Our list of phases has no other structure of this formula, so none was compared.", "The calculation leaves out spin–orbit coupling, which is strong on Rh, and can change or remove the moments, and with them the order and any gap.", "r²SCAN can give a metal moments that are too large, or that the real one lacks, and can choose the wrong order."], "values": {"formation_energy_eV_per_atom": 0.025, "energy_above_hull_meV_per_atom": 44, "cohesive_energy_eV_per_atom": 4.09, "band_gap_eV": 0.0, "states_at_fermi_level_per_eV_per_atom": 0.98, "unenhanced_sommerfeld_coefficient_mJ_per_K2_per_mol_of_atoms": 2.31, "density_g_per_cm3": 11.65, "volume_Å3_per_atom": 15.13, "magnetic_order": "ferromagnetic", "kind_of_order_is_decided_in_this_method": true, "net_moment_μB_per_formula_unit": 3.53, "dimensions_of_bonding": 3, "is_polar": false, "nearest_neighbours_Å": {"Pd–Pd": 2.73, "Rh–Pd": 2.73, "Pd–Ag": 2.78}, "neighbours": {"Rh": "12 Pd (4 at 2.73, 4 at 2.76 and 4 at 2.77 Å) [cuboctahedron]", "Pd1": "8 Pd at 2.76 to 2.83 Å, 1 Rh at 2.76 Å and 3 Ag (2 at 2.78 and 1 at 2.79 Å) [cuboctahedron]", "Pd2": "8 Pd at 2.73 to 2.79 Å, 3 Rh (1 at 2.76 and 2 at 2.77 Å) and 1 Ag at 2.80 Å [cuboctahedron]", "Pd3": "2 Rh at 2.73 Å, 8 Pd at 2.73 to 2.83 Å and 2 Ag at 2.81 Å [cuboctahedron]", "Ag": "12 Pd at 2.78 to 2.81 Å [cuboctahedron]"}, "shortest_distances_of_other_pairs_Å": {"Rh–Rh": 3.92, "Ag–Ag": 3.92, "Rh–Ag": 3.92}, "lowest_mixture_of_other_formulas": [{"formula": "Pd", "share_of_atoms": 0.625}, {"formula": "PdAg", "space_group": "R-3m", "share_of_atoms": 0.25, "formation_energy_eV_per_atom": -0.076, "structure_is_from": "the Materials Project"}, {"formula": "Rh", "share_of_atoms": 0.125}], "energy_above_that_mixture_meV_per_atom": 44}, "structure": {"cell": {"a": 8.79, "b": 3.918, "c": 7.848, "beta": 116.43}, "sites": [["Rh", "2a", 0, 0, 0], ["Pd", "4i", 0.2489, 0, 0.3717], ["Pd", "4i", 0.2504, 0, 0.8785], ["Pd", "4i", 0.4979, 0, 0.7559], ["Ag", "2c", 0, 0, 0.5]], "relaxed_in": "r²SCAN", "before_relaxation": {"source": "a calculated one from the Alexandria database", "space_group": "C2/m", "cell": {"a": 8.877, "b": 3.944, "c": 7.938, "beta": 116.57}, "sites": [["Rh", "2a", 0, 0, 0], ["Pd", "4i", 0.2484, 0, 0.3715], ["Pd", "4i", 0.2505, 0, 0.8783], ["Pd", "4i", 0.4983, 0, 0.7558], ["Ag", "2c", 0, 0, 0.5]]}}, "run_times": {"relaxation_and_ground_state": ["The learned potential PET-MAD, first guess at the structure, which DFT may not use (8 atoms): 11 s on 4 vCPUs (Intel Xeon).", "r²SCAN single point, 2 runs (8 atoms): 22 s (100 k-points, spin-polarised) and 28 s (400 k-points, light settings) on 4 vCPUs (Intel Xeon).", "r²SCAN single point, 13 runs (spin-polarised): from 16 s (8 atoms, 400 k-points, light settings) to 4.5 min (32 atoms, 144 k-points, light settings) on 16 vCPUs, summing to 12 min.", "r²SCAN relaxation, 2 runs (spin-polarised, 4 steps): 31 s (8 atoms, 375 k-points) and 53 s (16 atoms, 200 k-points) on 16 vCPUs (Intel Xeon).", "r²SCAN single point with band energies (8 atoms, 800 k-points, bands at 546 k-points, spin-polarised): 1.8 min on 16 vCPUs (Intel Xeon).", "Together these used 4.0 vCPU-hours."]}}